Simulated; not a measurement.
{"formula": "C16H8F4N2S2", "space_group": "P2_1/c", "property": "point defect", "of": {"defect": "O on F's site", "site": ["F", "4e", 0.1747, 0.0522, 0.1117]}, "method": {"name": "r²SCAN+rVV10 supercell at one k-point, searched from several starting structures in PBEsol, relaxed in VASP, given its energies by single points in our DFT code, corrected for its size, and set against HSE06's band edges", "program": "VASP 6.6.1 for the supercells' structures, with our DFT code for their energies, our DFT code for the band edges and the permittivity, and pydefect 0.10.1 for the correction", "known_error": "Twenty-four acceptors' levels were 0.26 eV from measured ones on average, and mostly too deep; formation energies were 0.5 eV off for Schottky and Frenkel pairs, nearly all in halides, and a like calculation of neutral oxygen vacancies was 0.8 eV off. All those tests but the oxygen vacancies' had VASP's energies for the supercells, and not our DFT code's. The cells weren't relaxed again in our DFT code, which would usually change the energies only slightly. A capture's relaxation and emission peak are more sensitive to that."}, "notes": ["The remaining notes are on the crystal's structure and ground state.", "In a crystal of molecules, the gap in r²SCAN+rVV10 was typically 35 to 45% narrower than by G₀W₀ in our tests."], "caution": "Some of these results are doubtful; see the notes after them.", "structure": {"cell": {"a": 5.6, "b": 7.469, "c": 16.938, "beta": 92.32}, "sites": [["C", "4e", 0.0177, 0.0283, 0.3448], ["C", "4e", 0.0308, 0.0474, 0.7287], ["C", "4e", 0.1619, 0.6306, 0.1224], ["C", "4e", 0.2504, 0.0145, 0.7674], ["C", "4e", 0.3259, 0.6333, 0.5126], ["C", "4e", 0.3352, 0.0234, 0.057], ["C", "4e", 0.4118, 0.5953, 0.2305], ["C", "4e", 0.495, 0.6538, 0.4552], ["H", "4e", 0.1026, 0.6293, 0.7442], ["H", "4e", 0.1883, 0.01, 0.3761], ["H", "4e", 0.2959, 0.0734, 0.8245], ["H", "4e", 0.4173, 0.1289, 0.2407], ["N", "4e", 0.3707, 0.6665, 0.1586], ["S", "4e", 0.1014, 0.7069, 0.0242], ["F", "4e", 0.1747, 0.0522, 0.1117], ["F", "4e", 0.5, 0.6978, 0.9114]], "relaxed_in": "r²SCAN+rVV10", "starting_structure": "a measured one from the Crystallography Open Database"}, "values": {"host_band_gap_eV": 3.81, "stable_charges": [0, -1], "transition_levels": [{"charges": "0/-1", "above_valence_band_eV": 1.87, "below_conduction_band_eV": 1.94}], "formation_energy_with_fermi_level_at_valence_band_top_eV": {"+1": 0.86, "0": 0.85, "-1": 2.72}, "formation_energy_with_fermi_level_in_mid_gap_eV": 0.81, "growth_for_these_energies": {"chemical_potentials_from_elements_at_0_K_eV": {"O": -2.08, "F": -2.61}, "in_equilibrium_with": ["the phases into which the crystal would decompose, in its place", "elemental C", "solid NH₄(HF)₃F from the Materials Project", "solid NH₄HF₂ from the Materials Project", "solid CO₂ from the Materials Project"]}, "unpaired_electrons": {"0": 1, "-1": 0}, "capture_of_a_carrier": {"charge_before": 0, "captures": "electron", "zero_phonon_line_eV": 1.94, "relaxation_energy_eV": 0.25, "mean_phonon_energy_meV": 128, "huang_rhys_factor": null, "classical_barrier_to_nonradiative_capture_eV": null, "emission_peak_if_radiative_eV": 1.69, "emission_width_at_300_K_eV": 0.43}}, "ground_state": {"method": "r²SCAN+rVV10", "program": "our DFT code", "energy_above_hull_meV_per_atom": 362, "magnetic_order": "none"}, "notes_on_the_results": {"notes": ["Charges from +1 to −1 were calculated, in a supercell of 128 atoms whose images lie 9.3 Å apart. There, at one mean-value k-point, away from Γ, VASP relaxed ten defect structures with PBEsol, and then, with r²SCAN+rVV10, the best at each charge that the defect held. A relaxation stops, often at its first step in the second functional, once it is predicted to gain under 4 meV more in the first or 8 meV in the second, and that gain is counted. One that runs out of steps may have up to 50 meV left. The size correction (after Kumagai and Oba) uses a static permittivity of 3.2 to 3.7 by axis. Of two sites it is on the one that is lowest at a charge of −1, by 0.09 eV in PBEsol. Its other charges were started only there, and on another site its levels may differ.", "Aligned by the mean electrostatic potential, HSE06's valence-band top lies 0.39 eV below r²SCAN+rVV10's, and its conduction-band bottom 0.34 eV above r²SCAN+rVV10's, whose gap is 3.07 eV with the supercell's settings. Unless it is said below, a deep level stays put while those edges move, so its depth changes by that edge's shift.", "The formation energies and levels are from single points in our DFT code with r²SCAN+rVV10, at the same k-point, on the structures that VASP relaxed: the perfect cell's and the defect's at charges of +1, 0 and −1. The elements' energies are our DFT code's too, as the chemical potentials are. The structures, the spins, the orbitals that decide which states count and the relaxation that follows a capture are VASP's. So are r²SCAN's own gap and band edges above, and the energy by which the perfect crystal traps a carrier, which therefore compares only roughly with the energies here.", "No positive state was found to be stable in the gap (though the crossing (+1/0) lies only 0.01 eV inside the valence band).", "At a charge of −1, it has 1 C at 1.26 Å, where F had 1 C at 1.33 Å. At a charge of 0, with one unpaired electron and 70% of the atoms' spin on one O and three C, it has 1 C at 1.24 Å, where F had 1 C at 1.33 Å.", "By these energies the crystal can't form from F₂, H₂ and N₂ at 1000 K and 1 bar (−1.09 eV for F, −0.71 eV for H and −1.03 eV for N), so, of the growths that its competing phases allow, the one that needs the least of those gases is taken, whether or not it is the best. These energies put the crystal 361 meV per atom above its competing phases of other formulas, so it is taken as level with them, which narrows the chemical potentials' range or fixes them.", "At a charge of 0 the defect can capture an electron from the conduction-band bottom, which frees 1.94 eV. The atoms then move, by 2.5 amu^½ Å in mass-weighted distance, and give 0.25 eV to phonons, so the emission peaks at 1.69 eV. Of that relaxation, 0.04 eV is the correction for the cell's size, mostly for the ions' polarisation beyond it. The motion and its forces are only those within the cell. By the forces that set off that motion, the phonons' mean energy is 128 meV. That makes the band 0.42 eV wide at half its height in the cold, and 0.43 eV at 300 K. The classical barrier to capture and the Huang–Rhys factor are too sensitive to the small forces that were left on the initial structure to be given. Any error in HSE06's gap passes into these energies. Stiff modes rule the phonons' mean energy, and far softer ones the atoms' motion, so a Huang–Rhys factor made from that energy couldn't be trusted. The electron is taken from its band's edge, though by this method it first traps itself in this crystal, by perhaps 0.16 eV, which would lower the zero-phonon line by as much. In our tests in GaN, this method's emission peaks were 0.15 to 0.9 eV too low.", "With the Fermi level less than 1.09 eV below the conduction-band bottom its energy is below zero, so it would form until it had pushed the Fermi level back. No growth is in equilibrium with so unstable a crystal. Its own atoms' chemical potentials are on average 0.36 eV higher than those that are used, and one element's may be many times that, which would shift the formation energies, but not the levels.", "Only the nearest neighbours are listed, so longer bonds may be left out. HSE06 often makes so wide a gap too narrow, by a few tenths of an eV or, in the widest, by over 2 eV, so levels may lie further from one edge or both than is given, and one just inside the true gap may be missed. The edges' error also passes into the formation energies of charged states, and of those with a shallow or localised carrier.", "The remaining notes are on the crystal's structure and ground state.", "Its volume ends 7% smaller than in the measured structure from which it began. The calculation leaves out thermal and zero-point expansion."]}, "run_times": {"this_property": ["Our DFT code, r²SCAN single point, 2 runs (64 atoms): 9 s (12 k-points) and 23 s (70 k-points) on 16 vCPUs (Intel Xeon).", "Our DFT code, r²SCAN single point with band energies, 4 runs (64 atoms): from 18 s (30 k-points, bands at 4 k-points) to 41 s (12 k-points, bands at 57 k-points) on 16 vCPUs (Intel Xeon), summing to 1.8 min.", "Our DFT code, HSE06 single point with band energies (64 atoms, 8 k-points, bands at 2 k-points): 2.0 min on 32 vCPUs (Intel Xeon).", "Our DFT code, r²SCAN DFPT Γ-point phonons, permittivity and Born charges with their ground state (64 atoms, 12 k-points, further k-points of its own for the field's response): 4.2 min on 16 vCPUs (Intel Xeon).", "pydefect, finite-size charge corrections, 11 runs: 3 to 5 s each on 4 vCPUs (Intel Xeon), summing to 44 s.", "Our DFT code, r²SCAN+rVV10 single point, 4 runs (128 atoms, 1 k-point): from 29 s (charged cell) to 2.2 min (spin-polarised) on 4 vCPUs (Intel Xeon), summing to 4.3 min.", "Our DFT code, r²SCAN+rVV10 single point with band energies (64 atoms, 30 k-points, bands at 4 k-points): 2.0 min on 4 vCPUs (Intel Xeon).", "Its runs, timed or not, include those on the perfect crystal, and any on an element, but not those behind its hull of competing phases."]}}